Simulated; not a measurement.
{"property": "core-level binding energies and their shifts (XPS)", "surface": "bare anatase TiO₂(101)", "species": "What this step leaves on the surface.", "step": "Dissociative adsorption, on bare anatase TiO₂(101): Hf(NMe₂)₄ dissociates at its bond to NMe₂", "equation": "Hf(NMe₂)₄ → Hf(NMe₂)₃* + NMe₂*", "notation": "A star marks what is bound to the surface. NMe₂ is dimethylamido.", "molecules": ["Hf(NMe₂)₄, tetrakis(dimethylamido)hafnium (TDMAH)"], "structure_from": "r²SCAN+rVV10 in our DFT code relaxed it, after a search with a learned potential. In that functional the step's energy is -3.58 eV, where a negative one is downhill. That doesn't show that the step occurs, and the product may have lower forms.", "series": ["Core levels after a step on several surfaces: Hf(NMe₂)₄ dissociates at its bond to NMe₂, changing the surface", "Core levels after a step on bare anatase TiO₂(101): M(NMe₂)₄ dissociates at its bond to NMe₂, changing the central atom M", "Core levels after a step on bare anatase TiO₂(101): HfL₄ dissociates at its bond to L, changing the ligand L", "Core levels after a step on bare anatase TiO₂(101): Hf(NMe₂)₄ loses one NMe₂ after another, the first as it arrives from the gas, changing the number of ligands already lost"], "slab": "The slab was cut from the bulk crystal, with 4 corrugated layers, of which the lowest is held. Its back is bare and relaxed. Here its cell has 96 O, 48 Ti, Hf, 8 C, 4 N and 24 H in all, on 1.16 nm², which makes 0.86 of the added species per nm².", "definition": "A binding energy is the energy that takes one electron out of that atom's core shell, with the other electrons relaxed and the nuclei held, as in the main line of an X-ray photoelectron spectrum (XPS). It counts from the clean face's vacuum level, with the substrate's own lines held where they are on the clean face, as spectra are aligned in practice. A measured spectrum counts from the sample's Fermi level, and so lies several eV lower, so it's the distances between the lines here, the substrate's included, that compare with one. A shift is this line less the other, so that a positive one is a higher binding energy. Its initial-state part is the change in the depth of the shell's Kohn–Sham level without a hole, and its final-state part is the rest, which is negative where the hole is better screened. Satellites, multiplets and vibrations are left out.", "method": "Plane-wave PAW DFT in VASP 6.6.1, in r²SCAN, HSE06 and PBEsol, all on that one structure, with a cutoff of 450 eV, real-space projectors, Gaussian smearing of 0.05 eV, the Γ point, and the Coulomb kernel cut off across the vacuum. The PAW files are O, Ti_sv, Hf_sv_GW, C, N_GW and H. Each energy is the difference of two self-consistent total energies, with and without the hole (ΔSCF). The hole is spherical and has no spin, and the rest of the core is frozen. The runs have no spin. The electron leaves the slab. Our own classical correction turns the thin slab, with a hole in every cell, into a thick solid with one hole. It treats the hole as a charge in a layered dielectric (after Komsa and Pasquarello, Phys. Rev. Lett. 110, 095505, 2013), whose permittivity is the slab's own answer to a field in r²SCAN. With a hole the bands' fillings are held, with few or no empty bands, so VASP's warnings of too few bands and of their order are expected. The energy is minimised until a step gains under 3 meV, or for at most 16 steps (twice, if those still gain over 30), in PBEsol from the ground state's orbitals, and then in each other functional from the last one's. That aims at the state which grows out of the ground state, though where the hole pulls an empty level down, electrons can drift into it. Charges are Bader's, from critic2, and count the hole's own. They're only a rough guide to a shift, since a hole makes its atom's basin swell, and the border between two atoms of one element moves easily. So a species' gain of Bader electrons overstates what the hole draws from the slab, most of all where its atom is bonded to the surface. A bond here is a distance within about 0.4 Å of the sum of two covalent radii.", "scale": "The calculation gives only differences, so each functional is made to match one measured line of each element, which no shift depends on: Hf 4f7/2 at 14.2 eV from the Fermi level in hafnium (as given by the X-Ray Data Booklet), with HSE06 made to match r²SCAN on HfCl4 gas instead; N 1s at 405.52 eV in NH3 gas (as given by Jana and Herbert, 2023); C 1s at 290.84 eV in CH4 gas (as given by Wang and Chong, 2025); O 1s at 539.9 eV in H2O gas (as given by Ozaki et al., 2016); Ti 2p3/2 at 453.8 eV from the Fermi level in titanium (as given by the X-Ray Data Booklet), with HSE06 made to match r²SCAN on TiCl4 gas instead. ", "known_errors": "Our lab check was on OH, water and small molecules on oxides, half of them on TiO₂. r²SCAN missed 14 measured shifts between two lines of one element in one sample by 0.30 eV on average, or 11% of their mean size (HSE06 by 0.31 eV and PBEsol by 0.29 eV), and by 1.1 at most, and had the right sign in 14 of the 14 of 0.2 eV or more. It missed 4 distances between lines of unlike elements by 0.34 eV on average, or 0.16% (HSE06 by 0.26 eV and PBEsol by 0.53 eV), and by 0.5 at most. That met our own marks. It had no case like this one, with such a species on this sort of substrate, so these values' errors may be larger. A transition metal's own line in a compound is less sure: r²SCAN missed 6 measured shifts of Ti, Cr, Fe and Co between gases by 0.45 eV on average, or 18% (HSE06 by 0.30 eV). The scale of Hf and Ti is set in a metallic crystal, and carries over to other materials less well. On such scales r²SCAN's binding energies of gases were off from measurements by -0.1 to +0.1 eV for Sn, -1.2 to -0.3 eV for Ti, -1.1 to -0.3 eV for Cr, +0.3 to +0.4 eV for Fe and +0.2 to +0.9 eV for Co (at most 0.3%), and no other element was tested. A distance between such a line and another element's has that error too, and shifts between like compounds should be surer. On the molecules by which we chose the PAW files, r²SCAN's shifts differed on average from those of all-electron PySCF, whose whole core relaxes, by 0.04 eV for Hf (2%; 3 molecules; 0.25 eV in the final-state part alone), 0.04 eV for N (1%; 8 molecules; 0.02 eV in the final-state part alone), 0.05 eV for C (1%; 10 molecules; 0.03 eV in the final-state part alone), 0.03 eV for O (2%; 8 molecules; 0.05 eV in the final-state part alone) and 0.09 eV for Ti (3%; 3 molecules; 0.10 eV in the final-state part alone). In tests on a few insulators and semiconductors, a line moved by 0.03 eV on average and 0.16 at most with the holes twice as far apart, at the same coverage (21 holes, in PBEsol); by 0.03 eV on average and 0.10 at most with a thicker slab (9 holes, in PBEsol); by 0.01 eV on average and 0.08 at most with a finer k-mesh (15 holes, in PBEsol); by 0.03 eV on average and 0.13 at most with a cutoff of 600 eV and exact projectors (9 holes, in r²SCAN). Between our thin slabs of one compound, the distance of the substrate's own lines from each other varies by up to about 0.4 eV (0.7 in SrTiO₃). No shift of a surface species from a free molecule was checked against measurements, and such a one also has the error of the face's vacuum level. The lines are for this coverage, and include the field of the species in the other cells. In three PBEsol tests outside metals, a quarter of the coverage moved a line by 0.14 to 0.37 eV, or 14 to 27% of the species' change to the vacuum level. A line also depends on its structure: bonds 0.02 Å shorter moved one molecule's Hf 4f by 0.22 eV.", "substrate": {"about": "Its own lines are of a hole on one atom near the clean slab's middle, which is only 6 Å under its outermost atoms, moved by their initial-state shifts to the mean of that element's atoms there.", "binding_energy_eV": {"Ti 2p3/2": {"r²SCAN": 463.4, "HSE06": 463.7, "PBEsol": 462.98}, "O 1s": {"r²SCAN": 535.58, "HSE06": 535.64, "PBEsol": 535.67}}, "electronic_permittivity_in_the_slab's_middle_in_r²SCAN": 5.4, "change_of_the_vacuum_level_from_the_clean_face's_in_r²SCAN_eV": -1.23}, "lines": [{"line": "Hf 4f7/2", "atom": "Hf1", "which_is": "Hf in C6H18HfN3, bonded to 3 N, and to 3 O of the surface", "atoms_like_it_with_itself": 1, "bond_lengths_ang": {"N": [2.04, 2.25, 2.27], "surface O": [2.06, 2.12, 2.26]}, "height_over_the_clean_face's_outermost_heavy_atom_ang": 1.2, "binding_energy_eV": {"r²SCAN": 21.75, "HSE06": 21.78, "PBEsol": 21.39}, "shifts": [{"from": "free Hf(NMe2)4's Hf bonded to 4 N", "eV": {"r²SCAN": 1.56, "HSE06": 1.59, "PBEsol": 1.47}, "initial-state_part_in_r²SCAN_eV": 2.7, "final-state_part_in_r²SCAN_eV": -1.14}], "in_r²SCAN": {"bader_charge_without_and_with_the_hole_e": [2.52, 2.56], "species'_gain_of_bader_electrons_with_the_hole": 0.44, "correction_for_the_hole's_images_already_included_eV": 3.5}}, {"line": "N 1s", "atom": "N2", "which_is": "N in C6H18HfN3, bonded to 2 C and Hf, and to Ti of the surface", "atoms_like_it_with_itself": 2, "bond_lengths_ang": {"C": [1.46, 1.46], "Hf": [2.25], "surface Ti": [2.13]}, "height_over_the_clean_face's_outermost_heavy_atom_ang": 1.4, "binding_energy_eV": {"r²SCAN": 403.46, "HSE06": 403.58, "PBEsol": 403.62}, "shifts": [{"from": "free Hf(NMe2)4's N bonded to 2 C and Hf", "eV": {"r²SCAN": 0.5, "HSE06": 0.57, "PBEsol": 0.49}, "initial-state_part_in_r²SCAN_eV": 1.94, "final-state_part_in_r²SCAN_eV": -1.44}], "in_r²SCAN": {"bader_charge_without_and_with_the_hole_e": [-1.28, -1.21], "species'_gain_of_bader_electrons_with_the_hole": 0.29, "correction_for_the_hole's_images_already_included_eV": 3.48}}, {"line": "C 1s", "atom": "C3", "which_is": "C in C6H18HfN3, bonded to 3 H and N", "atoms_like_it_with_itself": 6, "bond_lengths_ang": {"H": [1.09, 1.09, 1.1], "N": [1.47]}, "height_over_the_clean_face's_outermost_heavy_atom_ang": 2.1, "binding_energy_eV": {"r²SCAN": 290.72, "HSE06": 290.77, "PBEsol": 290.67}, "shifts": [{"from": "free Hf(NMe2)4's C bonded to 3 H and N (the mean of 8 such atoms, at 290.92 eV in r²SCAN, which lie from 290.85 to 290.98)", "eV": {"r²SCAN": -0.2, "HSE06": -0.17, "PBEsol": -0.22}, "initial-state_part_in_r²SCAN_eV": 1.11, "final-state_part_in_r²SCAN_eV": -1.31}], "in_r²SCAN": {"bader_charge_without_and_with_the_hole_e": [0.27, -0.78], "species'_gain_of_bader_electrons_with_the_hole": 0.2, "range_of_the_like_atoms'_initial-state_shifts_from_this_one_eV": [-0.16, 0.24], "correction_for_the_hole's_images_already_included_eV": 3.57}}, {"line": "N 1s", "atom": "N4", "which_is": "N in C2H6N, bonded to 2 C, and to Ti of the surface", "atoms_like_it_with_itself": 1, "bond_lengths_ang": {"C": [1.45, 1.46], "surface Ti": [1.95]}, "height_over_the_clean_face's_outermost_heavy_atom_ang": 1.4, "binding_energy_eV": {"r²SCAN": 402.87, "HSE06": 402.92, "PBEsol": 403.04}, "shifts": [{"from": "free Hf(NMe2)4's N bonded to 2 C and Hf", "eV": {"r²SCAN": -0.09, "HSE06": -0.08, "PBEsol": -0.09}, "initial-state_part_in_r²SCAN_eV": 1.56, "final-state_part_in_r²SCAN_eV": -1.65}], "in_r²SCAN": {"bader_charge_without_and_with_the_hole_e": [-1.21, -1.17], "species'_gain_of_bader_electrons_with_the_hole": 0.37, "correction_for_the_hole's_images_already_included_eV": 3.45}}, {"line": "N 1s", "atom": "N5", "which_is": "N in C6H18HfN3, bonded to 2 C and Hf", "atoms_like_it_with_itself": 1, "bond_lengths_ang": {"C": [1.45, 1.45], "Hf": [2.04]}, "height_over_the_clean_face's_outermost_heavy_atom_ang": 3.2, "binding_energy_eV": {"r²SCAN": 403.3, "HSE06": 403.32, "PBEsol": 403.46}, "shifts": [{"from": "free Hf(NMe2)4's N bonded to 2 C and Hf", "eV": {"r²SCAN": 0.34, "HSE06": 0.32, "PBEsol": 0.33}, "initial-state_part_in_r²SCAN_eV": 1.48, "final-state_part_in_r²SCAN_eV": -1.14}], "in_r²SCAN": {"bader_charge_without_and_with_the_hole_e": [-1.31, -1.21], "species'_gain_of_bader_electrons_with_the_hole": 0.3, "correction_for_the_hole's_images_already_included_eV": 3.74}}, {"line": "C 1s", "atom": "C6", "which_is": "C in C2H6N, bonded to 3 H and N", "atoms_like_it_with_itself": 2, "bond_lengths_ang": {"H": [1.09, 1.09, 1.1], "N": [1.46]}, "height_over_the_clean_face's_outermost_heavy_atom_ang": 2.2, "binding_energy_eV": {"r²SCAN": 290.5, "HSE06": 290.51, "PBEsol": 290.49}, "shifts": [{"from": "free Hf(NMe2)4's C bonded to 3 H and N (the mean of 8 such atoms, at 290.92 eV in r²SCAN, which lie from 290.85 to 290.98)", "eV": {"r²SCAN": -0.41, "HSE06": -0.42, "PBEsol": -0.4}, "initial-state_part_in_r²SCAN_eV": 0.95, "final-state_part_in_r²SCAN_eV": -1.36}], "in_r²SCAN": {"bader_charge_without_and_with_the_hole_e": [0.42, -0.78], "species'_gain_of_bader_electrons_with_the_hole": 0.25, "range_of_the_like_atoms'_initial-state_shifts_from_this_one_eV": [0.0, 0.08], "correction_for_the_hole's_images_already_included_eV": 3.57}}, {"line": "O 1s", "atom": "O7", "which_is": "surface O bonded to 3 Ti, and to Hf of the species", "atoms_like_it_with_itself": 1, "bond_lengths_ang": {"Ti": [2.0, 2.01, 2.18], "species Hf": [2.26]}, "height_over_the_clean_face's_outermost_heavy_atom_ang": -0.5, "binding_energy_eV": {"r²SCAN": 536.04, "HSE06": 536.13, "PBEsol": 536.11}, "shifts": [{"from": "the substrate's own line", "eV": {"r²SCAN": 0.45, "HSE06": 0.48, "PBEsol": 0.44}, "initial-state_part_in_r²SCAN_eV": 0.25, "final-state_part_in_r²SCAN_eV": 0.2}], "in_r²SCAN": {"bader_charge_without_and_with_the_hole_e": [-1.27, -0.81], "correction_for_the_hole's_images_already_included_eV": 3.34}}, {"line": "Ti 2p3/2", "atom": "Ti8", "which_is": "surface Ti bonded to 5 O, and to N of the species", "atoms_like_it_with_itself": 1, "bond_lengths_ang": {"O": [1.87, 1.97, 1.99, 2.04, 2.14], "species N": [1.95]}, "height_over_the_clean_face's_outermost_heavy_atom_ang": -0.5, "doubt": "Its energy was slow to settle, probably as electrons drifted into a level that the hole pulls down. So every functional's value may include some or all of that transfer, and a measured line may be split, or lie higher. ", "binding_energy_eV": {"r²SCAN": 462.7, "HSE06": 462.87, "PBEsol": 462.39}, "shifts": [{"from": "the substrate's own line", "eV": {"r²SCAN": -0.7, "HSE06": -0.83, "PBEsol": -0.6}, "initial-state_part_in_r²SCAN_eV": -0.62, "final-state_part_in_r²SCAN_eV": -0.08}], "in_r²SCAN": {"bader_charge_without_and_with_the_hole_e": [2.26, 2.02], "correction_for_the_hole's_images_already_included_eV": 3.44}}, {"line": "Ti 2p3/2", "atom": "Ti9", "which_is": "surface Ti bonded to 5 O, and to N of the species", "atoms_like_it_with_itself": 2, "bond_lengths_ang": {"O": [1.88, 1.9, 1.91, 2.01, 2.1], "species N": [2.13]}, "height_over_the_clean_face's_outermost_heavy_atom_ang": -0.8, "doubt": "Its energy was slow to settle, probably as electrons drifted into a level that the hole pulls down. So every functional's value may include some or all of that transfer, and a measured line may be split, or lie higher. ", "binding_energy_eV": {"r²SCAN": 463.09, "HSE06": 463.39, "PBEsol": 462.76}, "shifts": [{"from": "the substrate's own line", "eV": {"r²SCAN": -0.31, "HSE06": -0.31, "PBEsol": -0.22}, "initial-state_part_in_r²SCAN_eV": -0.14, "final-state_part_in_r²SCAN_eV": -0.17}], "in_r²SCAN": {"bader_charge_without_and_with_the_hole_e": [2.26, 2.01], "correction_for_the_hole's_images_already_included_eV": 3.42}}, {"line": "O 1s", "atom": "O10", "which_is": "surface O bonded to 2 Ti, and to Hf of the species", "atoms_like_it_with_itself": 2, "bond_lengths_ang": {"Ti": [1.88, 2.06], "species Hf": [2.12]}, "height_over_the_clean_face's_outermost_heavy_atom_ang": 0.0, "binding_energy_eV": {"r²SCAN": 535.6, "HSE06": 535.66, "PBEsol": 535.71}, "shifts": [{"from": "the substrate's own line", "eV": {"r²SCAN": 0.02, "HSE06": 0.02, "PBEsol": 0.04}, "initial-state_part_in_r²SCAN_eV": -0.12, "final-state_part_in_r²SCAN_eV": 0.14}], "in_r²SCAN": {"bader_charge_without_and_with_the_hole_e": [-1.2, -0.77], "correction_for_the_hole's_images_already_included_eV": 3.35}}], "agreement_of_the_functionals": {"shifts_whose_sign_they_agree_on": 8, "shifts_whose_sign_they_disagree_on": 0, "other_shifts_within_0.1_eV_of_zero_in_one_or_more": 2, "their_mean_span": "0.07 eV, or 15% of the shifts' mean size"}, "clean_face's_top_atoms'_binding_energies_in_r²SCAN_eV": ["O bonded to 2 Ti, 0.0 Å deep: 535.58", "Ti bonded to 5 O, 0.9 Å deep: 463.26", "O bonded to 3 Ti, 0.6 Å deep: 535.92", "Ti bonded to 6 O, 1.4 Å deep: 463.46", "O bonded to 3 Ti, 1.4 Å deep: 535.66", "O bonded to 3 Ti, 2.4 Å deep: 536.18"], "structure": {"about": "In Å, with z along the outward normal. The atoms with lines are numbered, and the rest of the species and the slab's nearest atoms follow.", "cell_ang": [[11.325, 0.0, 0.0], [0.0, 10.247, 0.0], [0.0, 0.0, 28.0]], "atoms": ["Hf1 0.00 0.00 0.00", "N2 1.87 -1.25 0.12", "C3 -3.03 -0.49 0.82", "N4 -0.23 3.58 0.16", "N5 0.07 0.41 2.00", "C6 0.66 4.38 1.00", "O7 -0.04 -1.43 -1.74", "Ti8 -0.05 4.09 -1.71", "Ti9 1.92 -1.08 -2.00", "O10 -1.50 0.81 -1.25", "C -1.49 3.38 0.86", "H -2.03 4.33 1.00", "H -2.13 2.69 0.31", "H -1.32 2.95 1.86", "H 1.61 4.57 0.49", "H 0.86 3.89 1.95", "H 0.20 5.35 1.22", "C -0.51 -0.26 3.14", "C 1.03 1.39 2.45", "H -1.11 0.43 3.75", "H -1.16 -1.08 2.83", "H 0.27 -0.67 3.79", "H 1.54 1.87 1.60", "H 1.80 0.94 3.09", "H 0.55 2.18 3.04", "N -1.91 -1.21 0.18", "C -1.94 -2.60 0.63", "H -3.12 0.52 0.42", "H -2.89 -0.43 1.90", "H -3.97 -1.02 0.63", "H -1.21 -3.21 0.11", "H -1.74 -2.68 1.71", "H -2.93 -3.05 0.45", "C 3.02 -0.62 0.78", "C 1.69 -2.58 0.68", "H 3.21 0.38 0.38", "H 2.84 -0.55 1.86", "H 3.92 -1.23 0.63", "H 0.89 -3.11 0.18", "H 2.60 -3.18 0.56", "H 1.47 -2.52 1.76", "O -0.02 5.89 -1.23", "O 1.94 0.03 -3.52", "Ti -1.87 1.87 -2.76", "O 1.85 -2.86 -2.67", "O 3.79 -1.50 -1.92", "O -1.97 3.68 -1.94", "O 1.89 3.68 -1.86", "Ti -1.99 -1.05 -1.98", "O -0.03 2.38 -2.82", "O 1.45 0.81 -1.23", "O -0.08 5.17 -3.56", "Ti -0.05 6.87 -2.73", "O -3.83 -4.49 -1.28", "O -2.04 0.02 -3.52", "O 3.75 -4.48 -1.27", "O -1.93 -2.86 -2.66", "O -3.85 -1.50 -1.88", "O 5.61 0.60 -1.23", "O -3.81 2.16 -2.60", "Ti 3.77 -3.35 -2.72", "Ti 1.80 1.87 -2.74", "Ti 5.63 -0.97 -2.13", "O -0.03 7.37 -4.70", "Ti -3.83 -3.35 -2.71"]}, "run_times": ["the ground state of a slab in VASP, in PBEsol and then r²SCAN and then HSE06, with its answer to a field (181 atoms): 5,844 s on 16 vCPUs (AMD EPYC).", "a core hole of a slab in VASP, in PBEsol and then r²SCAN and then HSE06, 10 runs (181 atoms): 2,600 to 5,079 s each on 16 vCPUs (AMD EPYC, Intel Xeon)."]}